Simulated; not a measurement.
{"formula": "Ni4Zn3In", "space_group": "R-3m", "property": "relaxed structure and formation energy", "method": {"name": "r²SCAN", "program": "dft", "known_error": "On alloys and other crystals with few anions or none in our tests, it missed measured formation enthalpies by 0.05 eV per atom and volumes by 1.5% on average. Its competing phases and elements may have used any of our builds. Put on one zero, their energies agreed within 0.13 meV per atom in nine of ten, but about one magnetic run in fifty ended in another state."}, "notes": ["A learned potential took the relaxation's first steps, and DFT finished it. No distortion of lower symmetry was looked for, except any that an order of spins or orbitals brings, so the crystal may be unstable against one.", "The hull is built from a list of measured and predicted phases of these elements, in the same method. Most of those were relaxed by a learned potential and then loosely by DFT, which in a few left the potential's cell as it was.", "In our tests the cohesive energies of 22 transition metals missed by 0.4 eV per atom on average, and a compound carries its elements' errors in proportion.", "The states at the Fermi level are averaged over about 0.1 eV.", "A label such as Ni1 counts that element's sites, in the structure's order.", "The formation energy is relative to ferromagnetic fcc Ni, hcp Zn and tetragonal In.", "Our list of phases has no other structure of this formula, so none was compared."], "caution": "Some of these results are doubtful; see the notes after them.", "structure": {"cell": {"a": 4.116, "c": 20.447}, "sites": [["Ni", "6c", 0, 0, 0.1186], ["Ni", "6c", 0, 0, 0.3725], ["Zn", "3a", 0, 0, 0], ["Zn", "6c", 0, 0, 0.2525], ["In", "3b", 0, 0, 0.5]], "relaxed_in": "r²SCAN", "before_relaxation": {"source": "a calculated one from the Alexandria database", "space_group": "R-3m", "cell": {"a": 4.176, "c": 20.753}, "sites": [["Ni", "6c", 0, 0, 0.1183], ["Ni", "6c", 0, 0, 0.3727], ["Zn", "3a", 0, 0, 0], ["Zn", "6c", 0, 0, 0.2525], ["In", "3b", 0, 0, 0.5]]}}, "values": {"formation_energy_eV_per_atom": -0.184, "energy_above_hull_meV_per_atom": 62, "cohesive_energy_eV_per_atom": 3.36, "band_gap_eV": 0.0, "states_at_fermi_level_per_eV_per_atom": 0.59, "unenhanced_sommerfeld_coefficient_mJ_per_K2_per_mol_of_atoms": 1.38, "density_g_per_cm3": 9.06, "volume_Å3_per_atom": 12.5, "magnetic_order": "none", "dimensions_of_bonding": 3, "is_polar": false, "nearest_neighbours_Å": {"Ni–Zn": 2.43, "Ni–In": 2.57}, "neighbours": {"Ni1": "5 Zn (1 at 2.43, 3 at 2.50 and 1 at 2.74 Å), 3 In at 2.57 Å and 3 Ni at 2.88 Å", "Ni2": "7 Zn (1 at 2.45, 3 at 2.51 and 3 at 2.52 Å), 1 In at 2.61 Å and 6 Ni (3 at 2.86 and 3 at 2.88 Å)", "Zn1": "8 Ni (2 at 2.43 and 6 at 2.51 Å) and 6 Zn at 2.89 Å", "Zn2": "8 Ni at 2.45 to 2.74 Å, 3 Zn at 2.89 Å and 3 In at 2.95 Å", "In": "8 Ni (6 at 2.57 and 2 at 2.61 Å) and 6 Zn at 2.95 Å"}, "lowest_mixture_of_other_formulas": [{"formula": "NiZn", "space_group": "P4/mmm", "share_of_atoms": 0.75, "formation_energy_eV_per_atom": -0.254, "structure_is_from": "the Materials Project"}, {"formula": "NiIn", "space_group": "P6/mmm", "share_of_atoms": 0.25, "formation_energy_eV_per_atom": -0.222, "structure_is_from": "the Materials Project"}], "energy_above_that_mixture_meV_per_atom": 62}, "notes_on_the_results": {"notes": ["In a separate calculation of its elastic constants at 0 K, a strain lowered the structure's energy, so it came out mechanically unstable. These values are for it undistorted.", "No lower state came from starting with parallel or opposed spins. The first, coarse run had moments, which died in the relaxation."]}, "run_times": {"relaxation_and_ground_state": ["The learned potential PET-OMat, first guess at the structure, which DFT may not use (8 atoms): 8 s on 4 vCPUs (AMD EPYC).", "r²SCAN single point, 11 runs: from 8 s (8 atoms, 392 k-points, light settings) to 20 s (8 atoms, 392 k-points, spin-polarised, light settings) on 4 vCPUs, summing to 2.6 min.", "r²SCAN relaxation, 3 runs (8 atoms, 5 steps): from 9 s (864 k-points) to 10 s (392 k-points, spin-polarised) on 16 vCPUs (AMD EPYC), summing to 29 s.", "r²SCAN single point with band energies (8 atoms, 500 k-points, bands at 213 k-points): 31 s on 4 vCPUs (Intel Xeon).", "Together these used 21 vCPU-minutes."]}}